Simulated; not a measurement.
{"material": "amorphous SiO₂/largely crystalline HfO₂ with an oxide layer of 50% Be and 50% Cs", "family": "dipole layers between amorphous silica and largely crystalline hafnia", "design": {"dopant": "Cs", "codopant": "Be", "share": 50}, "added_cations_1e14_per_cm2": {"Be": 3.63, "Cs": 3.63}, "method": "Learned potentials made this structure. NEP89 quenched the two films, and PET-MAD relaxed them, and then, with every mass set to 25 u, melted the middle of the stack at 5000 K, held it at 3200 K for 4.5 ps, cooled it to 1400 K in 9 ps and then to 100 K, and relaxed it. r²SCAN at 500 eV (PAW, Γ point, dipole correction) then relaxed it for up to 12 steps, towards 0.12 eV/Å. Atoms tagged 0 stayed where the potentials put them, and those tagged 2 moved as one body. The undoped stacks' and crystalline oxides' values were calculated beforehand in the DFT code, with the same PAW files. A threshold shift is the vacuum step of a blank, which is the same stack with a layer of HfO₂, less this stack's.", "check_against_measurements": "This method missed its check: for six elements, differences between mean shifts were 0.32 V off, where 0.25 was allowed and predicting no change gives 0.44. That supports a large change's direction, and not its size. The other quantities are unchecked. No measured shift was compared for Be. No measured shift was compared for Cs.", "limits": "There is no silicon channel, gate metal or fixed charge, and the layer was put at the interface by hand. The potentials have no explicit long-range electrostatics. PET-MAD's energies favour large dipoles more than r²SCAN's do, so it probably exaggerates differences between layers. The slab's free faces can set its gap. The melt's height is fixed by an assumed volume for each oxide, which the added thickness mostly repeats.", "note": "This is one small glass. Its step scatters from glass to glass by 0.6 to 1.2 V, depending on the layer, so only the mean of many is a prediction. A state's shares are as the DFT code divides it among the atoms, and another division would give other shares.", "zero_of_the_shifts": "The blank only adds HfO₂ to HfO₂, which should shift nothing, yet its vacuum step lies 0.26 ± 0.05 V from that of the stack with no layer, for an unknown cause. So the zero of these shifts is unsure by about that much, and those from the blank were mostly more negative than the measured ones.", "threshold_shift_of_all_cells_V": {"mean": -1.373, "standard_error": 0.101, "cells": 124, "mean_from_the_stack_with_no_layer": -1.105}, "r2SCAN": {"vacuum_step_hafnia_less_silica_eV": -1.054, "slab_gap_eV": 4.382, "highest_filled_state_shares": {"O": 0.95, "Si": 0.0, "Hf": 0.04, "Cs": 0.01, "Be": 0.0}, "lowest_empty_state_shares": {"O": 0.39, "Si": 0.0, "Hf": 0.61, "Cs": 0.0, "Be": 0.0}, "threshold_shift_V": -0.563, "largest_force_left_eV_per_angstrom": 0.109, "dopants": {"Be": {"effective_coordination_number": 3.17, "oxygen_bond_angstrom": 1.584, "share_of_its_oxygens_on_Si": 0.17, "share_of_its_oxygens_on_Hf": 0.83}, "Cs": {"effective_coordination_number": 8.07, "oxygen_bond_angstrom": 3.225, "share_of_its_oxygens_on_Si": 0.54, "share_of_its_oxygens_on_Hf": 0.5}}, "Si_O_Si_bridges": 47, "oxygens_on_one_Si": 3, "O_O_bonds": 0}, "structure_from_the_learned_potentials": {"cell_angstrom": [10.5, 10.5, 29.0], "elements": "O O O O Si O Si O O O O O Si O O Si Si Si O Si Si O O O Si O Si O O Si O O O Si O O O O O Si Si O O Si O O O O O Si Si O O O O O O Si Si O Si O O O Si Si O O Si O O Si O O Hf Hf O O O O O O O O O Hf Hf O Hf O Hf Hf Hf Hf O O Hf O Hf O O O O O O O O Hf Hf O Hf Hf Hf O O O Hf O O O O O O Hf O Hf O O O O O O Hf Hf O O O Hf O O O O Hf Hf Cs O Be O O Be O Be Be Cs O O Cs Cs", "tags": "10110000110111101011100100001110110111110001000101110100000011100101001011211212112221121211122221221211121222221122222121121111121221211112221211111111111111", "positions_angstrom": [[4.957, 7.572, 10.173], [8.443, 6.073, 7.812], [6.236, 5.119, 12.671], [5.67, 9.692, 11.84], [9.724, 2.888, 8.293], [2.887, 0.908, 7.998], [4.263, 3.494, 6.966], [10.034, 6.24, 5.802], [0.735, 9.453, 10.087], [2.177, 9.427, 12.539], [4.219, 4.968, 6.299], [10.021, 6.495, 10.151], [3.459, 1.779, 9.307], [3.628, 5.133, 13.224], [7.118, 7.292, 11.697], [7.697, 0.242, 5.823], [1.355, 2.008, 11.768], [8.454, 5.959, 6.179], [7.347, 1.255, 11.369], [2.59, 4.942, 11.966], [5.051, 5.965, 13.431], [3.634, 6.554, 8.161], [2.22, 6.694, 5.996], [4.788, 1.257, 10.191], [1.938, 1.7, 6.911], [7.77, 4.581, 5.589], [6.352, 8.117, 6.083], [4.83, 7.526, 5.938], [8.148, 3.685, 11.794], [6.069, 0.39, 10.766], [9.035, 5.894, 12.539], [3.028, 2.708, 6.21], [8.9, 8.821, 9.018], [9.009, 5.598, 9.232], [8.655, 2.882, 7.106], [7.68, 5.389, 10.124], [4.758, 7.418, 12.764], [5.351, 6.19, 14.987], [2.205, 1.679, 10.383], [8.634, 2.343, 11.074], [7.491, 9.409, 8.466], [9.236, 10.458, 5.38], [0.541, 7.594, 7.897], [1.479, 8.686, 11.333], [6.641, 9.567, 5.351], [3.904, 3.24, 8.558], [10.012, 4.357, 8.928], [6.569, 9.942, 9.61], [6.643, 8.289, 7.666], [3.59, 6.796, 9.782], [7.596, 5.444, 11.775], [2.399, 7.678, 10.446], [7.672, 0.173, 7.457], [1.179, 5.708, 12.224], [0.144, 10.117, 7.664], [0.609, 8.67, 5.496], [5.844, 3.1, 6.795], [0.024, 8.908, 8.745], [0.727, 7.261, 6.296], [7.322, 1.73, 5.271], [10.319, 6.46, 11.743], [1.555, 1.232, 13.159], [3.353, 5.369, 10.593], [1.306, 0.767, 5.739], [0.179, 10.134, 6.034], [5.685, 8.022, 11.567], [0.671, 2.4, 7.712], [0.189, 7.981, 12.112], [3.73, 6.478, 6.563], [7.495, 7.1, 5.537], [2.073, 3.436, 12.09], [7.357, 3.101, 6.177], [7.358, 5.55, 19.44], [5.329, 1.851, 20.029], [7.463, 7.183, 23.301], [1.029, 3.769, 19.566], [8.001, 0.235, 18.496], [8.611, 1.933, 23.729], [4.5, 3.754, 18.296], [8.937, 3.685, 21.916], [5.507, 0.388, 17.868], [10.451, 8.998, 19.947], [3.361, 5.43, 23.726], [0.964, 3.68, 21.723], [0.924, 8.933, 23.682], [1.033, 0.426, 19.578], [7.133, 0.192, 16.593], [8.612, 8.931, 23.729], [6.09, 3.815, 19.565], [6.212, 3.685, 21.716], [5.423, 7.717, 16.288], [2.43, 9.755, 16.948], [0.94, 7.062, 19.414], [7.464, 3.683, 23.302], [3.367, 8.937, 23.725], [6.171, 8.935, 23.67], [4.803, 8.935, 22.196], [10.358, 1.98, 20.093], [10.055, 8.934, 22.207], [3.366, 1.934, 23.725], [4.772, 6.652, 17.984], [3.683, 3.683, 21.908], [0.424, 10.464, 17.686], [2.303, 2.226, 19.396], [7.641, 8.718, 19.976], [3.687, 7.184, 21.916], [6.257, 9.382, 15.416], [4.802, 1.935, 22.195], [7.466, 0.182, 23.302], [0.922, 1.935, 23.684], [10.054, 1.934, 22.208], [2.216, 3.682, 23.306], [6.371, 10.423, 19.68], [8.949, 9.649, 16.328], [8.936, 7.186, 21.911], [6.166, 5.434, 23.673], [2.216, 7.183, 23.306], [6.213, 7.182, 21.714], [0.965, 7.186, 21.722], [4.896, 5.484, 20.126], [3.686, 0.186, 21.909], [2.302, 5.45, 19.17], [6.992, 8.038, 17.692], [2.221, 0.183, 23.307], [9.747, 6.977, 18.136], [6.137, 7.209, 19.495], [0.042, 3.931, 17.885], [8.19, 4.625, 16.391], [7.528, 3.235, 18.339], [0.919, 5.438, 23.674], [3.686, 8.561, 16.05], [8.609, 5.436, 23.725], [4.8, 5.433, 22.198], [3.904, 1.719, 18.27], [6.17, 1.936, 23.669], [2.874, 10.409, 18.857], [10.255, 5.375, 20.088], [8.891, 5.029, 18.157], [5.065, 8.926, 20.059], [8.939, 0.183, 21.916], [0.965, 0.182, 21.726], [6.214, 0.183, 21.716], [8.899, 8.868, 18.414], [10.05, 5.437, 22.201], [9.951, 3.19, 14.598], [3.162, 1.162, 16.549], [1.603, 10.296, 13.703], [1.755, 8.049, 17.963], [7.313, 1.997, 15.878], [7.549, 3.256, 16.753], [1.065, 9.938, 15.206], [3.924, 5.431, 18.785], [10.399, 10.118, 16.255], [1.57, 6.49, 15.47], [8.922, 2.115, 9.487], [10.186, 2.019, 11.645], [8.479, 9.406, 13.319], [4.607, 1.829, 13.99]]}, "structure_after_r2SCAN": {"cell_angstrom": [10.5, 10.5, 29.0], "elements": "O O O O Si O Si O O O O O Si O O Si Si Si O Si Si O O O Si O Si O O Si O O O Si O O O O O Si Si O O Si O O O O O Si Si O O O O O O Si Si O Si O O O Si Si O O Si O O Si O O Hf Hf O O O O O O O O O Hf Hf O Hf O Hf Hf Hf Hf O O Hf O Hf O O O O O O O O Hf Hf O Hf Hf Hf O O O Hf O O O O O O Hf O Hf O O O O O O Hf Hf O O O Hf O O O O Hf Hf Cs O Be O O Be O Be Be Cs O O Cs Cs", "tags": "10110000110111101011100100001110110111110001000101110100000011100101001011211212112221121211122221221211121222221122222121121111121221211112221211111111111111", "positions_angstrom": [[4.993, 7.624, 10.116], [8.443, 6.073, 7.812], [6.25, 5.132, 12.611], [5.687, 9.712, 11.818], [9.724, 2.888, 8.293], [2.887, 0.908, 7.998], [4.263, 3.494, 6.966], [10.034, 6.24, 5.802], [0.742, 9.468, 10.071], [2.304, 9.452, 12.418], [4.219, 4.968, 6.299], [10.054, 6.509, 10.136], [3.462, 1.782, 9.289], [3.668, 5.132, 13.204], [7.128, 7.32, 11.688], [7.697, 0.242, 5.823], [1.369, 2.048, 11.699], [8.454, 5.959, 6.179], [7.332, 1.314, 11.348], [2.63, 4.968, 11.939], [5.081, 5.995, 13.361], [3.634, 6.554, 8.161], [2.22, 6.694, 5.996], [4.777, 1.254, 10.173], [1.938, 1.7, 6.911], [7.77, 4.581, 5.589], [6.352, 8.117, 6.083], [4.83, 7.526, 5.938], [8.185, 3.734, 11.764], [6.073, 0.414, 10.755], [9.065, 5.943, 12.513], [3.028, 2.708, 6.21], [8.899, 8.817, 9.016], [9.027, 5.613, 9.229], [8.655, 2.882, 7.106], [7.695, 5.426, 10.11], [4.724, 7.419, 12.664], [5.443, 6.311, 14.882], [2.186, 1.699, 10.315], [8.642, 2.38, 11.062], [7.491, 9.409, 8.466], [9.236, 10.458, 5.38], [0.541, 7.594, 7.897], [1.537, 8.695, 11.276], [6.641, 9.567, 5.351], [3.904, 3.24, 8.558], [10.012, 4.357, 8.928], [6.593, 9.971, 9.608], [6.643, 8.289, 7.666], [3.634, 6.816, 9.764], [7.623, 5.486, 11.758], [2.414, 7.688, 10.363], [7.672, 0.173, 7.457], [1.217, 5.723, 12.209], [0.144, 10.117, 7.664], [0.609, 8.67, 5.496], [5.844, 3.1, 6.795], [0.024, 8.908, 8.745], [0.727, 7.261, 6.296], [7.322, 1.73, 5.271], [10.363, 6.484, 11.727], [1.625, 1.258, 13.056], [3.415, 5.403, 10.587], [1.306, 0.767, 5.739], [0.179, 10.134, 6.034], [5.7, 8.055, 11.527], [0.671, 2.4, 7.712], [0.272, 7.997, 12.088], [3.73, 6.478, 6.563], [7.495, 7.1, 5.537], [2.115, 3.463, 12.002], [7.357, 3.101, 6.177], [7.544, 5.832, 19.141], [5.503, 2.142, 19.702], [7.671, 7.478, 22.982], [1.182, 4.058, 19.237], [8.185, 0.516, 18.187], [8.819, 2.228, 23.41], [4.679, 4.047, 17.966], [9.145, 3.979, 21.597], [5.699, 0.673, 17.552], [10.632, 9.274, 19.654], [3.569, 5.724, 23.407], [1.171, 3.975, 21.404], [1.132, 9.227, 23.362], [1.229, 0.724, 19.277], [7.321, 0.504, 16.289], [8.82, 9.226, 23.41], [6.27, 4.107, 19.238], [6.42, 3.98, 21.397], [5.624, 7.96, 16.015], [2.64, 9.991, 16.682], [1.123, 7.353, 19.146], [7.671, 3.978, 22.983], [3.575, 9.231, 23.406], [6.378, 9.229, 23.351], [5.011, 9.23, 21.876], [10.541, 2.276, 19.774], [10.262, 9.228, 21.888], [3.574, 2.228, 23.406], [4.93, 6.95, 17.698], [3.89, 3.978, 21.589], [0.605, 10.704, 17.419], [2.452, 2.533, 19.008], [7.826, 9.007, 19.67], [3.895, 7.478, 21.597], [6.447, 9.649, 15.153], [5.01, 2.23, 21.876], [7.674, 0.476, 22.983], [1.13, 2.229, 23.364], [10.262, 2.229, 21.889], [2.424, 3.976, 22.986], [6.557, 10.711, 19.368], [9.119, 9.924, 16.044], [9.143, 7.481, 21.591], [6.374, 5.729, 23.354], [2.424, 7.478, 22.987], [6.421, 7.476, 21.395], [1.173, 7.481, 21.403], [5.078, 5.766, 19.809], [3.894, 0.481, 21.59], [2.482, 5.718, 18.844], [7.201, 8.26, 17.398], [2.429, 0.477, 22.988], [9.967, 7.272, 17.816], [6.322, 7.494, 19.194], [0.189, 4.235, 17.55], [8.346, 4.96, 16.05], [7.683, 3.544, 17.985], [1.126, 5.732, 23.355], [3.904, 8.823, 15.769], [8.816, 5.731, 23.406], [5.008, 5.727, 21.878], [4.088, 2.003, 17.955], [6.378, 2.231, 23.35], [3.077, 10.715, 18.584], [10.434, 5.668, 19.772], [9.046, 5.353, 17.817], [5.254, 9.218, 19.74], [9.147, 0.478, 21.597], [1.173, 0.477, 21.407], [6.422, 0.477, 21.397], [9.079, 9.144, 18.118], [10.258, 5.731, 21.882], [10.231, 3.413, 14.492], [3.351, 1.411, 16.245], [1.749, 10.331, 13.56], [2.003, 8.336, 17.747], [7.477, 2.305, 15.553], [7.704, 3.582, 16.407], [1.255, 10.008, 15.029], [4.101, 5.717, 18.484], [10.587, 10.308, 16.009], [1.935, 6.522, 15.494], [8.924, 2.114, 9.48], [10.2, 2.067, 11.619], [8.606, 9.486, 13.147], [4.774, 2.005, 13.74]]}, "run_times": ["melt and quench of 2 cells with the learned potential PET-MAD, 64 runs (158 atoms): 2,095 to 4,221 s each on 4 vCPUs (AMD EPYC, Intel Xeon).", "r²SCAN relaxation, 125 runs (158 atoms): 93 to 1,151 s each on 16 vCPUs (AMD EPYC, Intel Xeon).", "HSE06 single point, 4 runs (158 atoms): 336 to 896 s each on 16 vCPUs (AMD EPYC, Intel Xeon)."]}